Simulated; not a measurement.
{"formula": "NbCoP", "space_group": "P2_1/m", "property": "orbital make-up of the electronic states", "method": {"name": "r²SCAN, with Löwdin's projections of the states", "program": "our DFT code", "known_error": "In our tests on 61 crystals, our DFT code and VASP agreed within 0.05 eV on a centre and 1 point on a share nine times in ten, but another choice of orbitals often changes a share by 10 to 60% of itself, and typically moves a centre by 0.1 eV, or by 0.3 for an early metal's d and 0.7 for a metal's p."}, "notes": ["Our DFT code projects the states on free atoms' orbitals, made orthogonal by Löwdin's method, and our own script averages over energy, so counts and shares are approximate.", "A shell's centre is the mean energy of the middle 80% of its filled states, over all its element's atoms, and its marks are the means around their 10% and 90% points. Its count includes its share of the bonds, so a formally empty shell has one too.", "Energies are from the Fermi level, and states are counted down to −12 eV, or −17 for Nb 4d and P 3p. A shell may have gaps between its marks, so its centre is a mean and needn't be a level. Weight in a distant band can pull a mark far out, and the centre too.", "Densities of states are of both spins, and are converged to about 5%, except beside narrow peaks and in dips. Those at the Fermi level are averaged over about 0.1 eV, so beside a steep edge they take in its tail.", "The rest of the states lies in shells that aren't named, such as most elements' outer s, or in no orbital, as between the atoms. Most metals' empty p shells aren't projected on, so their neighbours' counts and shares take in part of that weight.", "The remaining notes are on the crystal's structure and ground state.", "r²SCAN puts the magnetic metals Cr, Fe and Co too low in energy beside many of their compounds, so one that has been made can seem unstable, most of all where that element is among its competing phases."], "caution": "The crystal's structure or ground state is in some doubt; see the notes after the results.", "values": {"filled_shells": {"Nb 4d": {"electrons_per_atom": 4.5, "centre_eV": -3.47, "lower_mark_eV": -8.2, "upper_mark_eV": -0.7}, "Co 3d": {"electrons_per_atom": 7.9, "centre_eV": -2.33, "lower_mark_eV": -4.7, "upper_mark_eV": -0.9}, "P 3p": {"electrons_per_atom": 3.6, "centre_eV": -5.73, "lower_mark_eV": -7.5, "upper_mark_eV": -3.3}}, "states_at_the_fermi_level_per_eV_per_atom": 0.61, "mean_states_per_eV_per_atom_in_ranges_from_the_fermi_level": {"−1.5 to 0 eV": 0.73, "−0.3 to 0 eV": 0.53, "0 to 0.3 eV": 0.66, "0 to 1.5 eV": 0.7}, "shares_at_the_fermi_level_percent": {"Nb 4d": 45, "Co 3d": 45, "P 3p": 5, "the rest": 5}, "states_at_the_fermi_level_per_eV_per_atom_of_its_element": {"Nb 4d": 0.83, "Co 3d": 0.83, "P 3p": 0.085}}, "structure": {"cell": {"a": 6.069, "b": 3.598, "c": 10.429, "beta": 90.39}, "sites": [["Nb", "2e", 0.0248, 0.25, 0.2112], ["Nb", "2e", 0.5262, 0.25, 0.1167], ["Nb", "2e", 0.6474, 0.25, 0.4225], ["Co", "2e", 0.0121, 0.25, 0.5865], ["Co", "2e", 0.1438, 0.25, 0.9589], ["Co", "2e", 0.6378, 0.25, 0.7041], ["P", "2e", 0.2245, 0.25, 0.4119], ["P", "2e", 0.2725, 0.25, 0.7482], ["P", "2e", 0.7751, 0.25, 0.9193]], "relaxed_in": "r²SCAN", "starting_structure": "a calculated one from the Alexandria database"}, "ground_state": {"method": "r²SCAN", "program": "our DFT code", "energy_above_hull_meV_per_atom": 40, "magnetic_order": "antiferromagnetic", "kind_of_order_is_decided_in_this_method": false}, "notes_on_the_results": {"notes": ["Within 1.5 eV of the Fermi level the density of states, per eV and atom and averaged over about 0.1 eV, is highest (1.19) at the lower end of that range. Within 1.5 eV of the Fermi level it is lowest (0.49) at −0.25 eV.", "The remaining notes are on the crystal's structure and ground state.", "The crystal lies 40 meV per atom above another structure of this formula, one from the Materials Project in space group Pnma.", "The magnetic order is undecided, since the lowest states are too close to rank with confidence. DFT often gives a metal weak moments that the real one lacks, so this one's may not be real."]}, "run_times": {"this_property": ["Our DFT code, r²SCAN single point with density of states (36 atoms, 180 k-points, 792-point k-mesh for the density of states, spin-polarised): 14 min on 16 vCPUs (Intel Xeon)."]}}